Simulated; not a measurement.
{"formula": "Cs2TlSc3F12", "space_group": "R-3m", "property": "Bader charges", "method": {"name": "r²SCAN, with Bader's analysis of the density", "program": "our DFT code", "known_error": "In our tests on over 100 crystals, our DFT code's and VASP's mean charges of an element differed by 0.01 e in the median, and by about 0.3 e at most, in perchlorates, where our DFT code's match a calculation with all the electrons."}, "notes": ["A Bader charge is not an oxidation state: in a salt it's usually smaller, and in an alloy it also counts how the atoms share the space.", "Our own script averages the atoms' charges, and gives any maximum of the density on a bond between two like atoms of a non-metal or metalloid to those atoms.", "The values leave out spin–orbit coupling.", "The remaining notes are on the crystal's structure and ground state.", "The gap of a halide in r²SCAN is typically 25 to 35% too narrow, by our tests."], "structure": {"cell": {"a": 7.806, "c": 19.143}, "sites": [["Cs", "6c", 0, 0, 0.3808], ["Tl", "3a", 0, 0, 0], ["Sc", "9d", 0.5, 0, 0.5], ["F", "18h", 0.1253, 0.8747, 0.1549], ["F", "18h", 0.148, 0.852, 0.7316]], "relaxed_in": "r²SCAN", "starting_structure": "a calculated one from the Alexandria database"}, "values": {"mean_charges_e": {"Cs": 0.94, "Tl": 0.89, "Sc": 2.25, "F": -0.79}, "mean_basin_volumes_Å3": {"Cs": 40.1, "Tl": 28.5, "Sc": 8.1, "F": 16.9}}, "ground_state": {"method": "r²SCAN", "program": "our DFT code", "energy_above_hull_meV_per_atom": 13, "magnetic_order": "none"}, "run_times": {"this_property": ["Our DFT code, r²SCAN single point with Bader charges (18 atoms, 5×5×5 k-mesh): 26 s on 4 vCPUs (Intel Xeon)."]}}